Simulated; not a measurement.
{"formula": "Mg2SnO4", "space_group": "P4_122", "property": "Seebeck coefficient against doping and temperature", "of": {"carriers": "electrons"}, "method": {"name": "Boltzmann equation at a constant relaxation time, on r²SCAN's bands with spin–orbit coupling", "program": "The DFT code and BoltzTraP2 26.3.1", "known_error": "In our only tests with gaps over 1 eV in r²SCAN, on three oxides and TiCoSb, whose gaps reach 2.2 eV, it fell short of all 14 measured coefficients, typically by a third. Our checks add no k-points between the lines that a note describes, so a value can occasionally be off by several times what they show, above all where many bands cross near an edge, as in a supercell."}, "notes": ["Each mass is that of one parabolic band with as many electrons and the same conductivity or Seebeck coefficient.", "The values without an axis are for grains of all orientations side by side.", "While one sign of carrier conducts, the coefficient depends on how the relaxation time changes with energy, and not on its length. The second set of values has scattering in proportion to the density of states, which in doped crystals missed measurements by more, nearly always falling short, and sometimes had the wrong sign.", "The highest power factor is sought among the dopings of 10¹⁷ to 10²¹ per cm³ that give the coefficient the carriers' own sign, and leave the Fermi level within 0.5 eV of the gap.", "Doping only moves the Fermi level in the static crystal's bands, which is crude at 10²¹ per cm³. Phonon drag and polarons are left out, and whether the crystal can be so doped or so heated isn't calculated.", "The remaining notes are on the crystal's structure and ground state.", "The gap in r²SCAN is typically 20 to 30% too narrow, by our tests."], "structure": {"cell": {"a": 6.113, "c": 8.635}, "sites": [["Mg", "4a", 0, 0.2326, 0], ["Mg", "4c", 0.251, 0.251, 0.375], ["Sn", "4b", 0.5, 0.2343, 0], ["O", "8d", 0.0132, 0.2532, 0.7578], ["O", "8d", 0.2552, 0.4782, 0.9905]], "relaxed_in": "r²SCAN", "starting_structure": "a calculated one from the Alexandria database"}, "values": {"net_doping_per_cm3": [1e+18, 1e+19, 1e+20, 1e+21], "seebeck_coefficient_microvolt_per_K": {"300 K": [-358, -172, -49, null], "600 K": [-448, -254, -94, null], "900 K": [-502, -306, -131, null]}, "seebeck_coefficient_with_scattering_by_density_of_states_microvolt_per_K": {"300 K": [-312, null, -29, null], "600 K": [-400, -208, -60, null], "900 K": [-451, -257, -89, null]}, "seebeck_coefficient_by_axis_microvolt_per_K": {"a": {"300 K": [-358, -172, -49, null], "600 K": [-448, -254, -94, null], "900 K": [-502, -306, -131, null]}, "c": {"300 K": [-357, -172, -49, null], "600 K": [-448, -254, -94, null], "900 K": [-501, -306, -131, null]}}, "conductivity_over_relaxation_time_1e18_per_ohm_m_s": {"300 K": [0.079, 0.79, 7.3, null], "600 K": [0.077, 0.76, 7.2, null], "900 K": [0.074, 0.74, 7.0, null]}, "conductivity_over_relaxation_time_by_axis_1e18_per_ohm_m_s": {"a": {"300 K": [0.081, 0.8, 7.4, null], "600 K": [0.078, 0.77, 7.3, null], "900 K": [0.075, 0.75, 7.2, null]}, "c": {"300 K": [0.077, 0.76, 7.1, null], "600 K": [0.075, 0.74, 7.0, null], "900 K": [0.072, 0.72, 6.8, null]}}, "fermi_level_above_the_conduction_band_bottom_eV": {"300 K": [-0.04, 0.03, 0.21, null], "600 K": [-0.14, -0.01, 0.2, null], "900 K": [-0.26, -0.07, 0.18, null]}, "conductivity_mass_in_electron_masses": {"300 K": [0.35, 0.36, 0.39, null], "600 K": [0.37, 0.37, 0.39, null], "900 K": [0.38, 0.38, 0.4, null]}, "seebeck_mass_in_electron_masses": {"300 K": [0.35, 0.35, 0.36, null], "600 K": [0.35, 0.35, 0.36, null], "900 K": [0.36, 0.36, 0.36, null]}, "highest_power_factor_over_relaxation_time_1e10_W_per_m_K2_s": {"300 K": null, "600 K": 6.7, "900 K": 12}, "doping_at_that_power_factor_per_cm3": {"300 K": null, "600 K": 5e+19, "900 K": 9e+19}, "seebeck_coefficient_at_that_power_factor_microvolt_per_K": {"300 K": null, "600 K": -132, "900 K": -136}, "gap_of_these_bands_eV": 3.77}, "ground_state": {"method": "r²SCAN", "program": "dft", "energy_above_hull_meV_per_atom": 0, "magnetic_order": "none"}, "notes_on_the_results": {"notes": ["The bands have a gap of 3.77 eV, against a gap of 3.77 eV without spin–orbit coupling.", "Within 0.3 eV of their bottom, the conduction bands have minima at Γ (one valley).", "The sums count the calculated bands' states within 1.2 eV of the band edges, with BoltzTraP2's limit on the Fermi function's argument (fd._FD_XMAX) set to 60. For the second set, our script finds the mean squared velocity at each energy in bins of 0.005 meV, on up to eight randomly shifted k-meshes.", "BoltzTraP2 interpolated the bands from 192 k-points that symmetry leaves distinct, and misses further points near the edges by about 2 meV. The crystal's lattice planes lie up to 8.6 Å apart, so each k-point near a band edge was put on a line of 12 across the zone, at right angles to those planes. As a check, the sums were repeated with lines of half as many, and with a Fourier series that is smoother from one line to the next, each time with other random shifts. That changes the given tables of Seebeck coefficients and conductivities by 5% or less, with a coefficient's size taken as at least 86 μV/K and at most 500. Any that it changes by over 5%, or doesn't give, is null, as is an axis's coefficient wherever its conductivity is. So is any mass or power factor that rests on one, or itself changes by over 10%, or whose best doping isn't settled.", "A Seebeck coefficient is also null where the Fermi level would lie over 0.5 eV beyond the gap, which wasn't calculated."]}, "run_times": {"this_property": ["r²SCAN+SOC single point with band energies, 3 runs (28 atoms, 36 k-points): from 28 s (bands at 19 k-points) to 65 s (bands at 71 k-points) on 16 vCPUs (AMD EPYC), summing to 2.2 min.", "r²SCAN+SOC single point with band energies (28 atoms, 36 k-points, bands at 124 k-points): 2.5 min on 16 vCPUs (Intel Xeon).", "BoltzTraP2, band interpolation and Boltzmann transport, 3 runs (28 atoms, 46 bands): from 49 s (192 irreducible k-points) to 54 s (129 irreducible k-points) on 4 vCPUs (Intel Xeon), summing to 2.6 min.", "BoltzTraP2, band interpolation and search for valleys (28 atoms, 46 bands, 74 irreducible k-points): 3 s on 4 vCPUs (AMD EPYC).", "Together these used 85 vCPU-minutes."]}}